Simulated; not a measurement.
{"formula": "Sr2CdAsP", "space_group": "Cmc2_1", "property": "electric field gradients and quadrupole couplings", "method": {"name": "r²SCAN+rVV10", "program": "dft", "known_error": "In our tests on 74 crystals, 83 quadrupole couplings of various elements lay typically 10% from the measured ones, and within 25% four times in five, though small ones can be far off."}, "notes": ["The gradients are for atoms at rest. Vzz is the tensor's principal value of largest size. A coupling is the size of eQVzz/h, for the isotope's tabulated quadrupole moment Q (Stone, IAEA, INDC(NDS)-0833, 2021). A site's number counts its element's sites in the structure's order."], "caution": "Some of these results are doubtful; see the notes after them.", "structure": {"cell": {"a": 4.378, "b": 16.57, "c": 7.619}, "sites": [["Sr", "4a", 0, 0.0375, 0], ["Sr", "4a", 0, 0.2069, 0.3516], ["Cd", "4a", 0, 0.4032, 0.1574], ["As", "4a", 0, 0.4358, 0.7955], ["P", "4a", 0, 0.1741, 0.7447]], "relaxed_in": "r²SCAN+rVV10", "starting_structure": "a calculated one, made by putting other elements into a structure from the Materials Project or the Crystallography Open Database and relaxing it with the learned potential PET-OMat"}, "values": {"sites": {"Sr1": {"Vzz_1e21_V_per_m2": 2.91, "asymmetry": 0.51, "isotope": "87Sr", "quadrupole_coupling_size_MHz": 21.4, "highest_NQR_line_MHz": 3.5}, "Sr2": {"Vzz_1e21_V_per_m2": 4.28, "asymmetry": 0.19, "isotope": "87Sr", "quadrupole_coupling_size_MHz": 31.5, "highest_NQR_line_MHz": 5.24}, "Cd": {"Vzz_1e21_V_per_m2": -5.8, "asymmetry": 0.89}, "As": {"Vzz_1e21_V_per_m2": 13.0, "asymmetry": 0.99, "isotope": "75As", "quadrupole_coupling_size_MHz": 97.6, "highest_NQR_line_MHz": 56.2}, "P": {"Vzz_1e21_V_per_m2": -5.11, "asymmetry": 0.6}}}, "ground_state": {"method": "r²SCAN+rVV10", "program": "dft", "energy_above_hull_meV_per_atom": 0, "magnetic_order": "none"}, "notes_on_the_results": {"notes": ["By Löwdin's projections, As's p orbital along the axis of Vzz holds 1.33 electrons, and the two across it 1.43 each on average. These counts move charge from anions to cations, so they compare only between sites with like neighbours, and to about 0.03 electron. In our tests an imbalance of under 0.2 electron followed the gradient poorly.", "Where the asymmetry is near 1, Vzz's sign and axis say little.", "The remaining notes are on the crystal's structure and ground state.", "At its size, the gap in r²SCAN+rVV10 is typically 20 to 40% too narrow, by our tests, and can be under half the real one."]}, "run_times": {"this_property": ["r²SCAN+rVV10 single point with electric field gradients (10 atoms, 160 k-points): 27 s on 4 vCPUs (Intel Xeon).", "r²SCAN+rVV10 single point (10 atoms, 160 k-points): 38 s on 4 vCPUs (Intel Xeon).", "Together these used 4.3 vCPU-minutes."]}}